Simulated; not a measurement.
{"material": "amorphous Al₀.₈Ge₀.₂O₁.₆ on GaN", "family": "amorphous insulators on GaN and silicon carbide", "design": {"channel": "GaN", "host": "Al", "guest": "Ge", "share": 0.2, "nitrogen": 0}, "what": "one periodic stack of amorphous Al₀.₈Ge₀.₂O₁.₆ and GaN(0001), with two interfaces", "formula": "Al40Ga120Ge10H18N120O89", "method": "Quenched from the melt with the learned potential PET-MAD, and partly relaxed in r²SCAN with the channel's inner planes held. The barriers use this stack's line-up, HSE06 edges for the channel, and dielectric-dependent PBE0 edges for the vibrating glass. The channel is two mirrored halves, whose backs are capped with hydrogen and face each other across a gap.", "check_against_measurements": {"summary": "Barriers for holes were compared with 18 photoemission values from three groups, mostly of simple oxides on GaN. A change of insulator within one group's values was 0.63 eV off, against 1.03 eV for predicting no change, but among the metal oxides alone it was hardly better than predicting no change. Barriers for electrons failed the same check (1.6 eV off, no better than no change), and oxynitrides, the interface's own dipole and the other properties are unchecked.", "properties": {"barrier for holes": {"bar": "missed, with an error in a change of 0.63 eV, where 0.5 was allowed and predicting no change gives 1.03", "least_change_taken_as_resolved": "0.65 eV"}}, "failed": {"barrier for electrons": "an error in a change of 1.63 eV, against a bar of 0.50 and 1.60 for predicting no change"}}, "known_limit": "Against 12 measured cases on GaN and SiC, ten of this method's conduction edges were within about 0.8 eV, as often high as low. MgO's was about 3 eV too low, and that of an oxide of Al and Ti 1.5 eV too high. So a change in the barrier for electrons between insulators was no better than predicting none.", "caveats": ["By our own rule, a cell is partly crystallised if its cations' strongest Bragg peak is over half a perfect crystal's. Glassy ones have 0.15 to 0.4 of it, and some lie between.", "The hybrid's gaps of these glasses can miss those of real films by about 2 eV either way. Silica's is 9.9 eV against a measured 8.9 (Afanas'ev and Stesmans, 2000), and MgO's barriers on GaN are 2.3 eV for holes and 0.1 for electrons, against a measured 1.2 and 2.8 (Supardan and colleagues, 2019)."], "against_photoemission": "This very pair wasn't compared. In the check's Al₂O₃ on GaN, the insulator's conduction edge over the channel's valence edge is 0.13 eV above the median of 3 series of measurements (whose values span 0.8 eV), and the barrier for holes is within 0.1 eV of the median of 2 series of measurements (whose values span 0.8 eV). This design may miss by another amount.", "quench_ps": 13.8, "partly_crystallised": false, "strongest_bragg_peak_of_the_cations": 0.341, "barriers_ev": {"electrons": 2.299, "holes": 1.343}, "r2scan_gap_at_one_k_point_ev": 1.732, "largest_force_left_ev_angstrom": 0.089, "structure_from_learned_potential": {"lattice_angstrom": [[9.567, 5.524, 0.0], [-9.567, 5.524, 0.0], [0.0, 0.0, 47.745]], "sites_fractional": [["Ga", 0.9933, 0.4888, 0.5892], ["Ga", 0.1705, 0.8291, 0.5841], ["Ga", 0.0032, 0.9983, 0.5859], ["Ga", 0.1637, 0.3269, 0.5872], ["Ga", 0.3301, 0.6596, 0.5863], ["Ga", 0.3373, 0.1672, 0.5882], ["Ga", 0.4917, 0.4964, 0.5891], ["Ga", 0.6644, 0.8256, 0.5859], ["Ga", 0.4979, 0.9906, 0.5877], ["Ga", 0.6597, 0.3263, 0.5875], ["Ga", 0.8341, 0.6641, 0.5863], ["Ga", 0.8275, 0.16, 0.5879], ["N", 0.1594, 0.6563, 0.574], ["N", 0.3371, 0.0003, 0.5744], ["N", 0.1701, 0.1641, 0.5742], ["N", 0.3254, 0.493, 0.573], ["N", 0.497, 0.8273, 0.573], ["N", 0.4985, 0.3332, 0.5744], ["N", 0.6643, 0.659, 0.5743], ["N", 0.8351, 0.9968, 0.5744], ["N", 0.6613, 0.1597, 0.5741], ["N", 0.8298, 0.493, 0.5751], ["N", 0.0028, 0.8321, 0.573], ["N", 0.9954, 0.3247, 0.5744], ["Ga", 0.1653, 0.664, 0.5331], ["Ga", 0.335, 0.0013, 0.5331], ["Ga", 0.1678, 0.167, 0.5331], ["Ga", 0.3325, 0.4989, 0.5329], ["Ga", 0.4994, 0.8328, 0.5327], ["Ga", 0.5, 0.334, 0.5336], ["Ga", 0.6658, 0.6649, 0.5334], ["Ga", 0.8337, 0.0002, 0.5332], ["Ga", 0.666, 0.1657, 0.5333], ["Ga", 0.8332, 0.4987, 0.5337], ["Ga", 0.0001, 0.8333, 0.5325], ["Ga", 0.9996, 0.3324, 0.5335], ["N", 0.0, 0.5, 0.5198], ["N", 0.1667, 0.8333, 0.5198], ["N", 0.0, 0.0, 0.5198], ["N", 0.1667, 0.3333, 0.5198], ["N", 0.3333, 0.6667, 0.5198], ["N", 0.3333, 0.1667, 0.5198], ["N", 0.5, 0.5, 0.5198], ["N", 0.6667, 0.8333, 0.5198], ["N", 0.5, 0.0, 0.5198], ["N", 0.6667, 0.3333, 0.5198], ["N", 0.8333, 0.6667, 0.5198], ["N", 0.8333, 0.1667, 0.5198], ["Ga", 0.0, 0.5, 0.4789], ["Ga", 0.1667, 0.8333, 0.4789], ["Ga", 0.0, 0.0, 0.4789], ["Ga", 0.1667, 0.3333, 0.4789], ["Ga", 0.3333, 0.6667, 0.4789], ["Ga", 0.3333, 0.1667, 0.4789], ["Ga", 0.5, 0.5, 0.4789], ["Ga", 0.6667, 0.8333, 0.4789], ["Ga", 0.5, 0.0, 0.4789], ["Ga", 0.6667, 0.3333, 0.4789], ["Ga", 0.8333, 0.6667, 0.4789], ["Ga", 0.8333, 0.1667, 0.4789], ["N", 0.1667, 0.6667, 0.4655], ["N", 0.3333, 1.0, 0.4655], ["N", 0.1667, 0.1667, 0.4655], ["N", 0.3333, 0.5, 0.4655], ["N", 0.5, 0.8333, 0.4655], ["N", 0.5, 0.3333, 0.4655], ["N", 0.6667, 0.6667, 0.4655], ["N", 0.8333, 1.0, 0.4655], ["N", 0.6667, 0.1667, 0.4655], ["N", 0.8333, 0.5, 0.4655], ["N", 0.0, 0.8333, 0.4655], ["N", 1.0, 0.3333, 0.4655], ["Ga", 0.1667, 0.6667, 0.4245], ["Ga", 0.3333, 1.0, 0.4245], ["Ga", 0.1667, 0.1667, 0.4245], ["Ga", 0.3333, 0.5, 0.4245], ["Ga", 0.5, 0.8333, 0.4245], ["Ga", 0.5, 0.3333, 0.4245], ["Ga", 0.6667, 0.6667, 0.4245], ["Ga", 0.8333, 1.0, 0.4245], ["Ga", 0.6667, 0.1667, 0.4245], ["Ga", 0.8333, 0.5, 0.4245], ["Ga", 0.0, 0.8333, 0.4245], ["Ga", 1.0, 0.3333, 0.4245], ["N", 0.0, 0.5, 0.4111], ["N", 0.1667, 0.8333, 0.4111], ["N", 0.0, 0.0, 0.4111], ["N", 0.1667, 0.3333, 0.4111], ["N", 0.3333, 0.6667, 0.4111], ["N", 0.3333, 0.1667, 0.4111], ["N", 0.5, 0.5, 0.4111], ["N", 0.6667, 0.8333, 0.4111], ["N", 0.5, 0.0, 0.4111], ["N", 0.6667, 0.3333, 0.4111], ["N", 0.8333, 0.6667, 0.4111], ["N", 0.8333, 0.1667, 0.4111], ["Ga", 0.0, 0.5, 0.3701], ["Ga", 0.1667, 0.8333, 0.3701], ["Ga", 0.0, 0.0, 0.3701], ["Ga", 0.1667, 0.3333, 0.3701], ["Ga", 0.3333, 0.6667, 0.3701], ["Ga", 0.3333, 0.1667, 0.3701], ["Ga", 0.5, 0.5, 0.3701], ["Ga", 0.6667, 0.8333, 0.3701], ["Ga", 0.5, 0.0, 0.3701], ["Ga", 0.6667, 0.3333, 0.3701], ["Ga", 0.8333, 0.6667, 0.3701], ["Ga", 0.8333, 0.1667, 0.3701], ["N", 0.1667, 0.6667, 0.3567], ["N", 0.3333, 1.0, 0.3567], ["N", 0.1667, 0.1667, 0.3567], ["N", 0.3333, 0.5, 0.3567], ["N", 0.5, 0.8333, 0.3567], ["N", 0.5, 0.3333, 0.3567], ["N", 0.6667, 0.6667, 0.3567], ["N", 0.8333, 1.0, 0.3567], ["N", 0.6667, 0.1667, 0.3567], ["N", 0.8333, 0.5, 0.3567], ["N", 0.0, 0.8333, 0.3567], ["N", 1.0, 0.3333, 0.3567], ["H", 0.3333, 1.0, 0.3353], ["H", 0.1667, 0.1667, 0.3353], ["H", 0.3333, 0.5, 0.3353], ["H", 0.5, 0.8333, 0.3353], ["H", 0.6667, 0.6667, 0.3353], ["H", 0.6667, 0.1667, 0.3353], ["H", 0.8333, 0.5, 0.3353], ["H", 0.0, 0.8333, 0.3353], ["H", 1.0, 0.3333, 0.3353], ["Ga", 0.0024, 0.5106, 0.9975], ["Ga", 0.1655, 0.8278, 0.9985], ["Ga", 0.005, 0.9995, 0.0011], ["Ga", 0.1742, 0.3469, 0.9965], ["Ga", 0.3372, 0.6727, 0.0009], ["Ga", 0.3364, 0.1687, 0.0058], ["Ga", 0.5023, 0.5086, 0.9996], ["Ga", 0.6736, 0.8367, 0.0007], ["Ga", 0.5073, 0.0041, 0.0027], ["Ga", 0.6734, 0.3331, 0.999], ["Ga", 0.8322, 0.6607, 0.9991], ["Ga", 0.8387, 0.1682, 0.0004], ["N", 0.1718, 0.6703, 0.0142], ["N", 0.3351, 0.0007, 0.0139], ["N", 0.1704, 0.1736, 0.0122], ["N", 0.3375, 0.5058, 0.0141], ["N", 0.5068, 0.8362, 0.0141], ["N", 0.5042, 0.3384, 0.0115], ["N", 0.6708, 0.6687, 0.0139], ["N", 0.8407, 0.0034, 0.0141], ["N", 0.673, 0.1681, 0.0149], ["N", 0.8326, 0.4986, 0.014], ["N", 0.0011, 0.8297, 0.0126], ["N", 0.0037, 0.3403, 0.011], ["Ga", 0.1669, 0.6667, 0.0544], ["Ga", 0.3329, 0.9984, 0.0551], ["Ga", 0.1659, 0.1684, 0.0544], ["Ga", 0.3337, 0.5006, 0.0543], ["Ga", 0.5008, 0.8328, 0.0547], ["Ga", 0.5029, 0.3361, 0.0543], ["Ga", 0.6676, 0.667, 0.0543], ["Ga", 0.8338, 0.0005, 0.0547], ["Ga", 0.6682, 0.1674, 0.0549], ["Ga", 0.8339, 0.5, 0.0541], ["Ga", 0.9999, 0.8317, 0.0539], ["Ga", 0.0009, 0.3354, 0.053], ["N", 0.0, 0.5, 0.0678], ["N", 0.1667, 0.8333, 0.0678], ["N", 0.0, 0.0, 0.0678], ["N", 0.1667, 0.3333, 0.0678], ["N", 0.3333, 0.6667, 0.0678], ["N", 0.3333, 0.1667, 0.0678], ["N", 0.5, 0.5, 0.0678], ["N", 0.6667, 0.8333, 0.0678], ["N", 0.5, 0.0, 0.0678], ["N", 0.6667, 0.3333, 0.0678], ["N", 0.8333, 0.6667, 0.0678], ["N", 0.8333, 0.1667, 0.0678], ["Ga", 0.0, 0.5, 0.1088], ["Ga", 0.1667, 0.8333, 0.1088], ["Ga", 0.0, 0.0, 0.1088], ["Ga", 0.1667, 0.3333, 0.1088], ["Ga", 0.3333, 0.6667, 0.1088], ["Ga", 0.3333, 0.1667, 0.1088], ["Ga", 0.5, 0.5, 0.1088], ["Ga", 0.6667, 0.8333, 0.1088], ["Ga", 0.5, 0.0, 0.1088], ["Ga", 0.6667, 0.3333, 0.1088], ["Ga", 0.8333, 0.6667, 0.1088], ["Ga", 0.8333, 0.1667, 0.1088], ["N", 0.1667, 0.6667, 0.1222], ["N", 0.3333, 1.0, 0.1222], ["N", 0.1667, 0.1667, 0.1222], ["N", 0.3333, 0.5, 0.1222], ["N", 0.5, 0.8333, 0.1222], ["N", 0.5, 0.3333, 0.1222], ["N", 0.6667, 0.6667, 0.1222], ["N", 0.8333, 1.0, 0.1222], ["N", 0.6667, 0.1667, 0.1222], ["N", 0.8333, 0.5, 0.1222], ["N", 0.0, 0.8333, 0.1222], ["N", 1.0, 0.3333, 0.1222], ["Ga", 0.1667, 0.6667, 0.1632], ["Ga", 0.3333, 1.0, 0.1632], ["Ga", 0.1667, 0.1667, 0.1632], ["Ga", 0.3333, 0.5, 0.1632], ["Ga", 0.5, 0.8333, 0.1632], ["Ga", 0.5, 0.3333, 0.1632], ["Ga", 0.6667, 0.6667, 0.1632], ["Ga", 0.8333, 1.0, 0.1632], ["Ga", 0.6667, 0.1667, 0.1632], ["Ga", 0.8333, 0.5, 0.1632], ["Ga", 0.0, 0.8333, 0.1632], ["Ga", 1.0, 0.3333, 0.1632], ["N", 0.0, 0.5, 0.1766], ["N", 0.1667, 0.8333, 0.1766], ["N", 0.0, 0.0, 0.1766], ["N", 0.1667, 0.3333, 0.1766], ["N", 0.3333, 0.6667, 0.1766], ["N", 0.3333, 0.1667, 0.1766], ["N", 0.5, 0.5, 0.1766], ["N", 0.6667, 0.8333, 0.1766], ["N", 0.5, 0.0, 0.1766], ["N", 0.6667, 0.3333, 0.1766], ["N", 0.8333, 0.6667, 0.1766], ["N", 0.8333, 0.1667, 0.1766], ["Ga", 0.0, 0.5, 0.2176], ["Ga", 0.1667, 0.8333, 0.2176], ["Ga", 0.0, 0.0, 0.2176], ["Ga", 0.1667, 0.3333, 0.2176], ["Ga", 0.3333, 0.6667, 0.2176], ["Ga", 0.3333, 0.1667, 0.2176], ["Ga", 0.5, 0.5, 0.2176], ["Ga", 0.6667, 0.8333, 0.2176], ["Ga", 0.5, 0.0, 0.2176], ["Ga", 0.6667, 0.3333, 0.2176], ["Ga", 0.8333, 0.6667, 0.2176], ["Ga", 0.8333, 0.1667, 0.2176], ["N", 0.1667, 0.6667, 0.231], ["N", 0.3333, 1.0, 0.231], ["N", 0.1667, 0.1667, 0.231], ["N", 0.3333, 0.5, 0.231], ["N", 0.5, 0.8333, 0.231], ["N", 0.5, 0.3333, 0.231], ["N", 0.6667, 0.6667, 0.231], ["N", 0.8333, 1.0, 0.231], ["N", 0.6667, 0.1667, 0.231], ["N", 0.8333, 0.5, 0.231], ["N", 0.0, 0.8333, 0.231], ["N", 1.0, 0.3333, 0.231], ["H", 0.3333, 1.0, 0.2524], ["H", 0.1667, 0.1667, 0.2524], ["H", 0.3333, 0.5, 0.2524], ["H", 0.5, 0.8333, 0.2524], ["H", 0.6667, 0.6667, 0.2524], ["H", 0.6667, 0.1667, 0.2524], ["H", 0.8333, 0.5, 0.2524], ["H", 0.0, 0.8333, 0.2524], ["H", 1.0, 0.3333, 0.2524], ["O", 0.8739, 0.9803, 0.9125], ["Al", 0.6428, 0.5199, 0.6811], ["O", 0.0361, 0.8519, 0.7677], ["Al", 0.0214, 0.9337, 0.8419], ["O", 0.3679, 0.0367, 0.6689], ["Al", 0.54, 0.9849, 0.8939], ["O", 0.4116, 0.7355, 0.6724], ["Al", 0.3407, 0.0117, 0.7057], ["O", 0.9454, 0.3198, 0.8851], ["O", 0.6805, 0.1535, 0.9121], ["O", 0.6037, 0.352, 0.7715], ["Al", 0.9787, 0.1853, 0.7557], ["Al", 0.0009, 0.6943, 0.7512], ["O", 0.3419, 0.183, 0.628], ["Al", 0.3879, 0.5722, 0.6485], ["Al", 0.6678, 0.6779, 0.9463], ["Al", 0.6719, 0.3963, 0.8089], ["O", 0.3239, 0.3434, 0.8248], ["O", 0.2131, 0.8831, 0.9611], ["Al", 0.2124, 0.4125, 0.8182], ["O", 0.0487, 0.5082, 0.7044], ["O", 0.979, 0.7852, 0.922], ["Ge", 0.9353, 0.3216, 0.708], ["O", 0.7804, 0.1375, 0.6262], ["Al", 0.7745, 0.9427, 0.8051], ["Al", 0.9933, 0.612, 0.6833], ["O", 0.5171, 0.5871, 0.675], ["Al", 0.094, 0.1074, 0.7126], ["Al", 0.5744, 0.7409, 0.7553], ["O", 0.849, 0.1087, 0.781], ["O", 0.2075, 0.3985, 0.9605], ["O", 0.1032, 0.133, 0.7531], ["Al", 0.4459, 0.9213, 0.7893], ["O", 0.7946, 0.3443, 0.8075], ["O", 0.9326, 0.947, 0.715], ["Ge", 0.9144, 0.806, 0.6989], ["O", 0.6861, 0.3018, 0.9627], ["O", 0.6602, 0.8327, 0.6236], ["O", 0.7838, 0.6279, 0.9608], ["O", 0.5309, 0.5654, 0.8635], ["Al", 0.9106, 0.6115, 0.9388], ["O", 0.6471, 0.7968, 0.8279], ["Al", 0.2402, 0.6174, 0.6925], ["O", 0.6934, 0.7082, 0.9101], ["O", 0.6446, 0.2039, 0.6713], ["O", 0.8515, 0.7773, 0.8602], ["O", 0.1278, 0.2805, 0.6261], ["Ge", 0.5867, 0.7659, 0.6868], ["Al", 0.5236, 0.2113, 0.8596], ["Al", 0.795, 0.3335, 0.6502], ["O", 0.6007, 0.7977, 0.7213], ["O", 0.343, 0.7009, 0.9618], ["Ge", 0.1708, 0.5175, 0.7577], ["O", 0.4859, 0.9525, 0.6282], ["Al", 0.6868, 0.67, 0.8415], ["O", 0.1858, 0.8371, 0.6237], ["Ge", 0.7957, 0.33, 0.8948], ["O", 0.5149, 0.0043, 0.9638], ["Al", 0.7513, 0.1764, 0.7999], ["O", 0.2897, 0.6061, 0.7293], ["O", 0.7804, 0.2937, 0.7215], ["O", 0.8233, 0.6241, 0.7632], ["Ge", 0.6564, 0.9726, 0.6396], ["O", 0.5819, 0.0971, 0.7823], ["O", 0.3962, 0.5855, 0.912], ["O", 0.9214, 0.2974, 0.6703], ["O", 0.1373, 0.6624, 0.7594], ["Al", 0.313, 0.7977, 0.6457], ["O", 0.017, 0.3636, 0.7536], ["O", 0.9806, 0.1953, 0.7172], ["O", 0.4577, 0.7998, 0.7659], ["O", 0.1525, 0.1586, 0.6782], ["Al", 0.214, 0.1351, 0.8901], ["O", 0.5034, 0.5594, 0.9619], ["O", 0.3863, 0.242, 0.8728], ["O", 0.71, 0.8414, 0.9622], ["Al", 0.3282, 0.1899, 0.8147], ["O", 0.3203, 0.662, 0.6244], ["Ge", 0.6465, 0.5009, 0.7516], ["O", 0.7147, 0.5733, 0.8153], ["Ge", 0.4907, 0.2001, 0.6526], ["O", 0.0272, 0.8122, 0.6715], ["Al", 0.3634, 0.3989, 0.8619], ["O", 0.6409, 0.2998, 0.6261], ["Al", 0.6338, 0.2823, 0.7046], ["Al", 0.8618, 0.7821, 0.7836], ["Al", 0.4858, 0.1596, 0.7628], ["Al", 0.3454, 0.5484, 0.9461], ["O", 0.1619, 0.6831, 0.6671], ["Al", 0.0697, 0.3754, 0.6479], ["Al", 0.358, 0.8619, 0.9482], ["O", 0.5381, 0.5668, 0.7559], ["O", 0.8779, 0.6946, 0.6236], ["Al", 0.8563, 0.9975, 0.9471], ["O", 0.5237, 0.0543, 0.8629], ["O", 0.5208, 0.3378, 0.6756], ["O", 0.4901, 0.1527, 0.7248], ["O", 0.6923, 0.3402, 0.8692], ["O", 0.3061, 0.8395, 0.7109], ["O", 0.2277, 0.085, 0.9231], ["O", 0.9658, 0.6909, 0.7152], ["Al", 0.8894, 0.8461, 0.8961], ["O", 0.3976, 0.8986, 0.9144], ["O", 0.1861, 0.0356, 0.8262], ["Al", 0.54, 0.6832, 0.8915], ["O", 0.3315, 0.9399, 0.7642], ["O", 0.3355, 0.159, 0.778], ["O", 0.0512, 0.999, 0.6255], ["O", 0.2463, 0.4885, 0.8531], ["O", 0.0416, 0.2809, 0.8297], ["O", 0.5692, 0.851, 0.8785], ["O", 0.421, 0.8545, 0.8216], ["Al", 0.1099, 0.9392, 0.9404], ["Al", 0.5661, 0.8997, 0.8419], ["O", 0.9661, 0.4304, 0.6268], ["O", 0.208, 0.0311, 0.7223], ["Ge", 0.0811, 0.3365, 0.8649], ["O", 0.1917, 0.2835, 0.882], ["O", 0.855, 0.4746, 0.9155], ["O", 0.8141, 0.1253, 0.9614], ["O", 0.657, 0.4575, 0.7166], ["O", 0.9149, 0.9062, 0.8115], ["O", 0.6842, 0.9397, 0.6737], ["O", 0.7342, 0.8268, 0.7742], ["O", 0.7501, 0.7076, 0.6853], ["O", 0.4431, 0.4898, 0.6248], ["O", 0.7161, 0.0434, 0.8249], ["Ge", 0.0306, 0.8338, 0.6356], ["Al", 0.1842, 0.0255, 0.7601], ["Al", 0.3199, 0.7912, 0.7443], ["O", 0.5107, 0.2561, 0.8242], ["Al", 0.181, 0.1664, 0.6434], ["O", 0.0045, 0.9914, 0.9625], ["O", 0.2232, 0.4766, 0.6676], ["O", 0.0623, 0.9866, 0.8767], ["Al", 0.6714, 0.151, 0.9496], ["O", 0.8196, 0.4937, 0.67], ["O", 0.2482, 0.5033, 0.7874], ["O", 0.0137, 0.6037, 0.9655]]}, "structure_after_r2scan": {"lattice_angstrom": [[9.567, 5.524, 0.0], [-9.567, 5.524, 0.0], [0.0, 0.0, 47.745]], "sites_fractional": [["Ga", 0.9919, 0.4902, 0.5893], ["Ga", 0.169, 0.8305, 0.5846], ["Ga", 0.0021, 0.9999, 0.5862], ["Ga", 0.1623, 0.3287, 0.5876], ["Ga", 0.3291, 0.6608, 0.5867], ["Ga", 0.3351, 0.1681, 0.5885], ["Ga", 0.4894, 0.4975, 0.5893], ["Ga", 0.6628, 0.8258, 0.5862], ["Ga", 0.4964, 0.9922, 0.5882], ["Ga", 0.659, 0.3272, 0.5881], ["Ga", 0.8326, 0.6655, 0.5864], ["Ga", 0.8258, 0.1596, 0.5881], ["N", 0.1585, 0.6582, 0.5742], ["N", 0.3357, 0.0012, 0.5746], ["N", 0.1685, 0.1658, 0.5742], ["N", 0.3233, 0.4944, 0.5729], ["N", 0.4959, 0.8287, 0.5733], ["N", 0.4975, 0.3341, 0.5747], ["N", 0.6626, 0.6595, 0.5743], ["N", 0.8336, 0.9965, 0.5744], ["N", 0.6601, 0.1608, 0.5743], ["N", 0.8286, 0.4944, 0.5752], ["N", 0.0023, 0.8339, 0.5731], ["N", 0.9936, 0.3255, 0.5746], ["Ga", 0.1652, 0.6643, 0.5333], ["Ga", 0.3349, 0.0014, 0.5333], ["Ga", 0.1677, 0.1674, 0.5333], ["Ga", 0.3321, 0.4992, 0.533], ["Ga", 0.4993, 0.8331, 0.533], ["Ga", 0.4999, 0.3342, 0.5339], ["Ga", 0.6655, 0.665, 0.5335], ["Ga", 0.8335, 0.0002, 0.5333], ["Ga", 0.6656, 0.1659, 0.5335], ["Ga", 0.8329, 0.4988, 0.5339], ["Ga", 0.0001, 0.8336, 0.5326], ["Ga", 0.9994, 0.3324, 0.5337], ["N", 0.0, 0.5, 0.5198], ["N", 0.1667, 0.8333, 0.5198], ["N", 0.0, 0.0, 0.5198], ["N", 0.1667, 0.3333, 0.5198], ["N", 0.3333, 0.6667, 0.5198], ["N", 0.3333, 0.1667, 0.5198], ["N", 0.5, 0.5, 0.5198], ["N", 0.6667, 0.8333, 0.5198], ["N", 0.5, 0.0, 0.5198], ["N", 0.6667, 0.3333, 0.5198], ["N", 0.8333, 0.6667, 0.5198], ["N", 0.8333, 0.1667, 0.5198], ["Ga", 0.0, 0.5, 0.4789], ["Ga", 0.1667, 0.8333, 0.4789], ["Ga", 0.0, 0.0, 0.4789], ["Ga", 0.1667, 0.3333, 0.4789], ["Ga", 0.3333, 0.6667, 0.4789], ["Ga", 0.3333, 0.1667, 0.4789], ["Ga", 0.5, 0.5, 0.4789], ["Ga", 0.6667, 0.8333, 0.4789], ["Ga", 0.5, 0.0, 0.4789], ["Ga", 0.6667, 0.3333, 0.4789], ["Ga", 0.8333, 0.6667, 0.4789], ["Ga", 0.8333, 0.1667, 0.4789], ["N", 0.1667, 0.6667, 0.4655], ["N", 0.3333, 1.0, 0.4655], ["N", 0.1667, 0.1667, 0.4655], ["N", 0.3333, 0.5, 0.4655], ["N", 0.5, 0.8333, 0.4655], ["N", 0.5, 0.3333, 0.4655], ["N", 0.6667, 0.6667, 0.4655], ["N", 0.8333, 1.0, 0.4655], ["N", 0.6667, 0.1667, 0.4655], ["N", 0.8333, 0.5, 0.4655], ["N", 0.0, 0.8333, 0.4655], ["N", 1.0, 0.3333, 0.4655], ["Ga", 0.1667, 0.6667, 0.4245], ["Ga", 0.3333, 1.0, 0.4245], ["Ga", 0.1667, 0.1667, 0.4245], ["Ga", 0.3333, 0.5, 0.4245], ["Ga", 0.5, 0.8333, 0.4245], ["Ga", 0.5, 0.3333, 0.4245], ["Ga", 0.6667, 0.6667, 0.4245], ["Ga", 0.8333, 1.0, 0.4245], ["Ga", 0.6667, 0.1667, 0.4245], ["Ga", 0.8333, 0.5, 0.4245], ["Ga", 0.0, 0.8333, 0.4245], ["Ga", 1.0, 0.3333, 0.4245], ["N", 0.0, 0.5, 0.4111], ["N", 0.1667, 0.8333, 0.4111], ["N", 0.0, 0.0, 0.4111], ["N", 0.1667, 0.3333, 0.4111], ["N", 0.3333, 0.6667, 0.4111], ["N", 0.3333, 0.1667, 0.4111], ["N", 0.5, 0.5, 0.4111], ["N", 0.6667, 0.8333, 0.4111], ["N", 0.5, 0.0, 0.4111], ["N", 0.6667, 0.3333, 0.4111], ["N", 0.8333, 0.6667, 0.4111], ["N", 0.8333, 0.1667, 0.4111], ["Ga", 0.0, 0.5, 0.3701], ["Ga", 0.1667, 0.8333, 0.3701], ["Ga", 0.0, 0.0, 0.3701], ["Ga", 0.1667, 0.3333, 0.3701], ["Ga", 0.3333, 0.6667, 0.3701], ["Ga", 0.3333, 0.1667, 0.3701], ["Ga", 0.5, 0.5, 0.3701], ["Ga", 0.6667, 0.8333, 0.3701], ["Ga", 0.5, 0.0, 0.3701], ["Ga", 0.6667, 0.3333, 0.3701], ["Ga", 0.8333, 0.6667, 0.3701], ["Ga", 0.8333, 0.1667, 0.3701], ["N", 0.1667, 0.6667, 0.3567], ["N", 0.3333, 1.0, 0.3567], ["N", 0.1667, 0.1667, 0.3567], ["N", 0.3333, 0.5, 0.3567], ["N", 0.5, 0.8333, 0.3567], ["N", 0.5, 0.3333, 0.3567], ["N", 0.6667, 0.6667, 0.3567], ["N", 0.8333, 1.0, 0.3567], ["N", 0.6667, 0.1667, 0.3567], ["N", 0.8333, 0.5, 0.3567], ["N", 0.0, 0.8333, 0.3567], ["N", 1.0, 0.3333, 0.3567], ["H", 0.3333, 1.0, 0.3353], ["H", 0.1667, 0.1667, 0.3353], ["H", 0.3333, 0.5, 0.3353], ["H", 0.5, 0.8333, 0.3353], ["H", 0.6667, 0.6667, 0.3353], ["H", 0.6667, 0.1667, 0.3353], ["H", 0.8333, 0.5, 0.3353], ["H", 0.0, 0.8333, 0.3353], ["H", 1.0, 0.3333, 0.3353], ["Ga", 0.0018, 0.5134, 0.998], ["Ga", 0.1607, 0.8248, 0.9975], ["Ga", 0.0044, 0.0012, 0.0012], ["Ga", 0.1733, 0.3487, 0.9966], ["Ga", 0.3369, 0.6742, 0.0008], ["Ga", 0.3355, 0.1685, 0.0055], ["Ga", 0.5014, 0.51, 0.9995], ["Ga", 0.6732, 0.8382, 0.0009], ["Ga", 0.5058, 0.005, 0.0026], ["Ga", 0.672, 0.3339, 0.9993], ["Ga", 0.8315, 0.6617, 0.9991], ["Ga", 0.837, 0.1695, 0.0005], ["N", 0.1721, 0.6716, 0.0143], ["N", 0.3333, 0.0002, 0.0138], ["N", 0.1701, 0.1754, 0.0122], ["N", 0.3371, 0.5074, 0.0141], ["N", 0.5065, 0.8375, 0.014], ["N", 0.5029, 0.3395, 0.0116], ["N", 0.67, 0.6699, 0.0139], ["N", 0.8402, 0.005, 0.0142], ["N", 0.6716, 0.1686, 0.015], ["N", 0.8316, 0.4998, 0.0142], ["N", 0.0002, 0.8312, 0.0126], ["N", 0.0026, 0.3418, 0.011], ["Ga", 0.1671, 0.6672, 0.0543], ["Ga", 0.3326, 0.9981, 0.0548], ["Ga", 0.1659, 0.1687, 0.0543], ["Ga", 0.3336, 0.501, 0.0542], ["Ga", 0.5007, 0.833, 0.0546], ["Ga", 0.5025, 0.3362, 0.0542], ["Ga", 0.6676, 0.6671, 0.0543], ["Ga", 0.8336, 0.0007, 0.0547], ["Ga", 0.6679, 0.1673, 0.0549], ["Ga", 0.8336, 0.5002, 0.0542], ["Ga", 0.9999, 0.8318, 0.0537], ["Ga", 0.0007, 0.3356, 0.053], ["N", 0.0, 0.5, 0.0678], ["N", 0.1667, 0.8333, 0.0678], ["N", 0.0, 0.0, 0.0678], ["N", 0.1667, 0.3333, 0.0678], ["N", 0.3333, 0.6667, 0.0678], ["N", 0.3333, 0.1667, 0.0678], ["N", 0.5, 0.5, 0.0678], ["N", 0.6667, 0.8333, 0.0678], ["N", 0.5, 0.0, 0.0678], ["N", 0.6667, 0.3333, 0.0678], ["N", 0.8333, 0.6667, 0.0678], ["N", 0.8333, 0.1667, 0.0678], ["Ga", 0.0, 0.5, 0.1088], ["Ga", 0.1667, 0.8333, 0.1088], ["Ga", 0.0, 0.0, 0.1088], ["Ga", 0.1667, 0.3333, 0.1088], ["Ga", 0.3333, 0.6667, 0.1088], ["Ga", 0.3333, 0.1667, 0.1088], ["Ga", 0.5, 0.5, 0.1088], ["Ga", 0.6667, 0.8333, 0.1088], ["Ga", 0.5, 0.0, 0.1088], ["Ga", 0.6667, 0.3333, 0.1088], ["Ga", 0.8333, 0.6667, 0.1088], ["Ga", 0.8333, 0.1667, 0.1088], ["N", 0.1667, 0.6667, 0.1222], ["N", 0.3333, 1.0, 0.1222], ["N", 0.1667, 0.1667, 0.1222], ["N", 0.3333, 0.5, 0.1222], ["N", 0.5, 0.8333, 0.1222], ["N", 0.5, 0.3333, 0.1222], ["N", 0.6667, 0.6667, 0.1222], ["N", 0.8333, 1.0, 0.1222], ["N", 0.6667, 0.1667, 0.1222], ["N", 0.8333, 0.5, 0.1222], ["N", 0.0, 0.8333, 0.1222], ["N", 1.0, 0.3333, 0.1222], ["Ga", 0.1667, 0.6667, 0.1632], ["Ga", 0.3333, 1.0, 0.1632], ["Ga", 0.1667, 0.1667, 0.1632], ["Ga", 0.3333, 0.5, 0.1632], ["Ga", 0.5, 0.8333, 0.1632], ["Ga", 0.5, 0.3333, 0.1632], ["Ga", 0.6667, 0.6667, 0.1632], ["Ga", 0.8333, 1.0, 0.1632], ["Ga", 0.6667, 0.1667, 0.1632], ["Ga", 0.8333, 0.5, 0.1632], ["Ga", 0.0, 0.8333, 0.1632], ["Ga", 1.0, 0.3333, 0.1632], ["N", 0.0, 0.5, 0.1766], ["N", 0.1667, 0.8333, 0.1766], ["N", 0.0, 0.0, 0.1766], ["N", 0.1667, 0.3333, 0.1766], ["N", 0.3333, 0.6667, 0.1766], ["N", 0.3333, 0.1667, 0.1766], ["N", 0.5, 0.5, 0.1766], ["N", 0.6667, 0.8333, 0.1766], ["N", 0.5, 0.0, 0.1766], ["N", 0.6667, 0.3333, 0.1766], ["N", 0.8333, 0.6667, 0.1766], ["N", 0.8333, 0.1667, 0.1766], ["Ga", 0.0, 0.5, 0.2176], ["Ga", 0.1667, 0.8333, 0.2176], ["Ga", 0.0, 0.0, 0.2176], ["Ga", 0.1667, 0.3333, 0.2176], ["Ga", 0.3333, 0.6667, 0.2176], ["Ga", 0.3333, 0.1667, 0.2176], ["Ga", 0.5, 0.5, 0.2176], ["Ga", 0.6667, 0.8333, 0.2176], ["Ga", 0.5, 0.0, 0.2176], ["Ga", 0.6667, 0.3333, 0.2176], ["Ga", 0.8333, 0.6667, 0.2176], ["Ga", 0.8333, 0.1667, 0.2176], ["N", 0.1667, 0.6667, 0.231], ["N", 0.3333, 1.0, 0.231], ["N", 0.1667, 0.1667, 0.231], ["N", 0.3333, 0.5, 0.231], ["N", 0.5, 0.8333, 0.231], ["N", 0.5, 0.3333, 0.231], ["N", 0.6667, 0.6667, 0.231], ["N", 0.8333, 1.0, 0.231], ["N", 0.6667, 0.1667, 0.231], ["N", 0.8333, 0.5, 0.231], ["N", 0.0, 0.8333, 0.231], ["N", 1.0, 0.3333, 0.231], ["H", 0.3333, 1.0, 0.2524], ["H", 0.1667, 0.1667, 0.2524], ["H", 0.3333, 0.5, 0.2524], ["H", 0.5, 0.8333, 0.2524], ["H", 0.6667, 0.6667, 0.2524], ["H", 0.6667, 0.1667, 0.2524], ["H", 0.8333, 0.5, 0.2524], ["H", 0.0, 0.8333, 0.2524], ["H", 1.0, 0.3333, 0.2524], ["O", 0.8707, 0.9854, 0.9128], ["Al", 0.6386, 0.5244, 0.6813], ["O", 0.0282, 0.8514, 0.7703], ["Al", 0.0206, 0.9424, 0.8428], ["O", 0.3701, 0.0541, 0.6709], ["Al", 0.534, 0.9946, 0.8929], ["O", 0.4068, 0.7422, 0.6729], ["Al", 0.3367, 0.0176, 0.7071], ["O", 0.9405, 0.3281, 0.8851], ["O", 0.6787, 0.1609, 0.9121], ["O", 0.5969, 0.3548, 0.7719], ["Al", 0.9769, 0.1945, 0.7567], ["Al", 0.0002, 0.7014, 0.7522], ["O", 0.3366, 0.1834, 0.6279], ["Al", 0.3836, 0.5757, 0.6489], ["Al", 0.6647, 0.6811, 0.9463], ["Al", 0.6721, 0.4058, 0.8081], ["O", 0.3206, 0.3555, 0.8256], ["O", 0.2154, 0.8922, 0.9607], ["Al", 0.2124, 0.4279, 0.819], ["O", 0.0453, 0.5167, 0.7053], ["O", 0.9791, 0.7933, 0.9225], ["Ge", 0.9385, 0.3306, 0.7078], ["O", 0.7801, 0.1317, 0.626], ["Al", 0.7767, 0.9478, 0.8044], ["Al", 0.9936, 0.6254, 0.6842], ["O", 0.5178, 0.6, 0.6746], ["Al", 0.0949, 0.116, 0.7134], ["Al", 0.5739, 0.7454, 0.7556], ["O", 0.8432, 0.1116, 0.7812], ["O", 0.2046, 0.4051, 0.9608], ["O", 0.0958, 0.1359, 0.7545], ["Al", 0.4454, 0.9237, 0.791], ["O", 0.7904, 0.349, 0.8087], ["O", 0.9303, 0.9603, 0.7141], ["Ge", 0.9118, 0.8146, 0.7003], ["O", 0.6856, 0.3039, 0.9631], ["O", 0.6523, 0.827, 0.6239], ["O", 0.7808, 0.6315, 0.9609], ["O", 0.5317, 0.5743, 0.8635], ["Al", 0.9121, 0.6216, 0.9395], ["O", 0.6459, 0.7971, 0.8273], ["Al", 0.2376, 0.6254, 0.6934], ["O", 0.6909, 0.7141, 0.9104], ["O", 0.6439, 0.2288, 0.6741], ["O", 0.8497, 0.7819, 0.8613], ["O", 0.125, 0.2849, 0.6266], ["Ge", 0.5805, 0.7732, 0.6878], ["Al", 0.5229, 0.2325, 0.8609], ["Al", 0.7939, 0.3522, 0.6518], ["O", 0.5903, 0.8091, 0.7221], ["O", 0.3413, 0.7054, 0.9618], ["Ge", 0.1716, 0.5264, 0.7592], ["O", 0.4824, 0.9528, 0.6287], ["Al", 0.6893, 0.6775, 0.8421], ["O", 0.182, 0.84, 0.6243], ["Ge", 0.7932, 0.3395, 0.8958], ["O", 0.515, 0.0069, 0.9638], ["Al", 0.749, 0.1809, 0.8014], ["O", 0.2869, 0.6116, 0.7301], ["O", 0.7866, 0.2921, 0.7246], ["O", 0.8189, 0.6192, 0.7624], ["Ge", 0.653, 0.9702, 0.6393], ["O", 0.5778, 0.1024, 0.7848], ["O", 0.3959, 0.5897, 0.9118], ["O", 0.9164, 0.3052, 0.6706], ["O", 0.1372, 0.6703, 0.7604], ["Al", 0.3095, 0.7993, 0.6459], ["O", 0.0185, 0.3717, 0.7574], ["O", 0.9934, 0.2145, 0.7182], ["O", 0.4578, 0.8042, 0.7673], ["O", 0.1526, 0.1643, 0.6788], ["Al", 0.2106, 0.1452, 0.8903], ["O", 0.5005, 0.5629, 0.9621], ["O", 0.3838, 0.2588, 0.874], ["O", 0.7092, 0.8445, 0.9625], ["Al", 0.3266, 0.2034, 0.8157], ["O", 0.3144, 0.6638, 0.6247], ["Ge", 0.6429, 0.5004, 0.7504], ["O", 0.7301, 0.5954, 0.8136], ["Ge", 0.4885, 0.2152, 0.6538], ["O", 0.0194, 0.8178, 0.6718], ["Al", 0.3592, 0.4104, 0.8628], ["O", 0.642, 0.3006, 0.6267], ["Al", 0.6386, 0.2767, 0.7094], ["Al", 0.8459, 0.763, 0.7875], ["Al", 0.4743, 0.1547, 0.765], ["Al", 0.3433, 0.5525, 0.9458], ["O", 0.1603, 0.6925, 0.6681], ["Al", 0.0657, 0.38, 0.6481], ["Al", 0.358, 0.8672, 0.9479], ["O", 0.5377, 0.5708, 0.7536], ["O", 0.8732, 0.7005, 0.6237], ["Al", 0.8545, 0.001, 0.9473], ["O", 0.5151, 0.0742, 0.8642], ["O", 0.5046, 0.3625, 0.6697], ["O", 0.4871, 0.1524, 0.727], ["O", 0.6905, 0.3605, 0.8716], ["O", 0.3052, 0.8469, 0.712], ["O", 0.2274, 0.0969, 0.9233], ["O", 0.9718, 0.7057, 0.7161], ["Al", 0.8887, 0.8532, 0.8965], ["O", 0.3955, 0.9019, 0.9141], ["O", 0.1853, 0.0516, 0.8282], ["Al", 0.5398, 0.6919, 0.8915], ["O", 0.3335, 0.9456, 0.7659], ["O", 0.3275, 0.1615, 0.7795], ["O", 0.0486, 0.0035, 0.6258], ["O", 0.2453, 0.4998, 0.8545], ["O", 0.0394, 0.2985, 0.8296], ["O", 0.5676, 0.8599, 0.8784], ["O", 0.4209, 0.8581, 0.8234], ["Al", 0.1118, 0.9487, 0.9402], ["Al", 0.5689, 0.8948, 0.8414], ["O", 0.9625, 0.4354, 0.6271], ["O", 0.2038, 0.0354, 0.7242], ["Ge", 0.0777, 0.3471, 0.865], ["O", 0.1829, 0.2896, 0.8823], ["O", 0.861, 0.4809, 0.9177], ["O", 0.8125, 0.1281, 0.9616], ["O", 0.6466, 0.4453, 0.7158], ["O", 0.9121, 0.9075, 0.8128], ["O", 0.6819, 0.9444, 0.6738], ["O", 0.7324, 0.8242, 0.7749], ["O", 0.7423, 0.7067, 0.6907], ["O", 0.4343, 0.4946, 0.6243], ["O", 0.7165, 0.045, 0.8257], ["Ge", 0.0265, 0.8379, 0.6359], ["Al", 0.1716, 0.0281, 0.7622], ["Al", 0.3213, 0.7981, 0.7453], ["O", 0.5119, 0.2785, 0.8253], ["Al", 0.1798, 0.1714, 0.644], ["O", 0.0038, 0.9963, 0.9626], ["O", 0.2181, 0.4829, 0.6683], ["O", 0.0596, 0.9923, 0.8778], ["Al", 0.6706, 0.1542, 0.9494], ["O", 0.8221, 0.5106, 0.6704], ["O", 0.2567, 0.5232, 0.7887], ["O", 0.0137, 0.6205, 0.9677]]}, "definitions": "The barrier for holes is the channel's valence edge less the insulator's, and that for electrons is the insulator's conduction edge less the channel's. By our own rule, the glass's valence edge passes over one filled level for every 20 anions, which in oxides usually puts it 0.2 to 0.7 eV under the highest, and with nitrogen can put it further. Its conduction edge passes over up to as many empty levels that are spread over fewer than ten atoms.", "run_times": ["r²SCAN and HSE06 on the channel's crystal (4 atoms): 11 s on 16 vCPUs (Intel Xeon).", "melt, quench and vibrations of the glass with PET-MAD, 6 runs (117 atoms): 2,836 to 7,201 s each on 4 vCPUs (AMD EPYC).", "r²SCAN relaxation of the glass in the DFT code, 6 runs (117 atoms): 116 to 403 s each on 16 vCPUs (AMD EPYC, Intel Xeon).", "levels of the glass in the DFT code, once with HSE06 and twice with dielectric-dependent PBE0, 6 runs (117 atoms): 180 to 620 s each on 16 vCPUs (AMD EPYC, Intel Xeon).", "melt and quench of the insulator on the channel with PET-MAD, 10 runs (307 atoms): 769 to 2,313 s each on 16 vCPUs (AMD EPYC, Intel Xeon).", "r²SCAN relaxation of the stack in the DFT code, 10 runs (397 atoms): 311 to 1,126 s each on 16 vCPUs (AMD EPYC, Intel Xeon)."]}